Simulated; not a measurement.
{"formula": "Ni3Ga2Al", "space_group": "P4/mmm", "property": "orbital make-up of the electronic states", "method": {"name": "r²SCAN, with Löwdin's projections of the states", "program": "our DFT code", "known_error": "In our tests on 61 crystals, our DFT code and VASP agreed within 0.05 eV on a centre and 1 point on a share nine times in ten, but another choice of orbitals often changes a share by 10 to 60% of itself, and typically moves a centre by 0.1 eV, or by 0.3 for an early metal's d and 0.7 for a metal's p."}, "notes": ["Our DFT code projects the states on free atoms' orbitals, made orthogonal by Löwdin's method, and our own script averages over energy, so counts and shares are approximate.", "A shell's centre is the mean energy of the middle 80% of its filled states, over all its element's atoms, and its marks are the means around their 10% and 90% points. Its count includes its share of the bonds, so a formally empty shell has one too.", "Energies are from the Fermi level, and states are counted down to −12 eV, or −17 for Ga 4s, Ga 4p and Al 3p. A shell may have gaps between its marks, so its centre is a mean and needn't be a level. Weight in a distant band can pull a mark far out, and the centre too.", "Densities of states are of both spins, and are converged to about 5%, except beside narrow peaks and in dips. Those at the Fermi level are averaged over about 0.1 eV, so beside a steep edge they take in its tail.", "The rest of the states lies in shells that aren't named, such as most elements' outer s, or in no orbital, as between the atoms. Most metals' empty p shells aren't projected on, so their neighbours' counts and shares take in part of that weight."], "values": {"filled_shells": {"Ni 3d": {"electrons_per_atom": 8.9, "centre_eV": -2.27, "lower_mark_eV": -4.0, "upper_mark_eV": -1.0}, "Ga 4s": {"electrons_per_atom": 1.1, "centre_eV": -7.9, "lower_mark_eV": -11.0, "upper_mark_eV": -4.3}, "Ga 4p": {"electrons_per_atom": 2.4, "centre_eV": -4.78, "lower_mark_eV": -9.3, "upper_mark_eV": -1.3}, "Al 3p": {"electrons_per_atom": 2.4, "centre_eV": -4.66, "lower_mark_eV": -8.8, "upper_mark_eV": -1.3}}, "states_at_the_fermi_level_per_eV_per_atom": 0.41, "mean_states_per_eV_per_atom_in_ranges_from_the_fermi_level": {"−1.5 to 0 eV": 0.56, "−0.3 to 0 eV": 0.48, "0 to 0.3 eV": 0.35, "0 to 1.5 eV": 0.25}, "shares_at_the_fermi_level_percent": {"Ni 3d": 59, "Ga 4p": 19, "Al 3p": 9, "Ga 4s": 4, "the rest": 8}, "states_at_the_fermi_level_per_eV_per_atom_of_its_element": {"Ni 3d": 0.49, "Ga 4s": 0.047, "Ga 4p": 0.24, "Al 3p": 0.23}}, "structure": {"cell": {"a": 2.882, "c": 8.564}, "sites": [["Ni", "1a", 0, 0, 0], ["Ni", "2g", 0, 0, 0.3341], ["Ga", "2h", 0.5, 0.5, 0.1679], ["Al", "1d", 0.5, 0.5, 0.5]], "relaxed_in": "r²SCAN", "starting_structure": "a calculated one from the Alexandria database"}, "ground_state": {"method": "r²SCAN", "program": "our DFT code", "energy_above_hull_meV_per_atom": 24, "magnetic_order": "none"}, "notes_on_the_results": {"notes": ["Within 1.5 eV of the Fermi level the density of states, per eV and atom and averaged over about 0.1 eV, is highest (1.45) at the lower end of that range. Within 1.5 eV of the Fermi level it is lowest (0.15) at the upper end of that range."]}, "run_times": {"this_property": ["Our DFT code, r²SCAN single point with density of states (6 atoms, 576 k-points, 4,232-point k-mesh for the density of states): 27 s on 4 vCPUs (AMD EPYC)."]}}